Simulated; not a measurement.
{"title": "HF breaking its H–F bond, on bare Mo(110)", "sort": "an etchant's dissociation", "process": "chemical etching, by neutral molecules or atoms in a vacuum, with no ions, light or solvent", "equation": "the surface + HF(g) → F (on 3 Mo) + H (on 3 Mo)", "notation": "A star marks an atom that is bound to the rest of the solid, a dot a dangling bond, and (g) one molecule or atom in the gas.", "surface": "bare Mo(110).", "molecules": ["HF, hydrogen fluoride"], "series": [{"series": "A molecule breaks one of its bonds on a bare surface (the surface: bare Mo(110))", "what_changes": "the etchant", "here": "HF"}, {"series": "A molecule breaks one of its bonds on a bare surface (the etchant: HF)", "what_changes": "the surface and its site", "here": "bare Mo(110)"}], "method": {"slab": "The slab was cut from the bulk crystal, with 4 atomic layers. The lowest 2 are held at the bulk's places. For this record DFT relaxed all but the 32 held atoms of the slab's 64 (Mo₆₄), in a periodic cell of 10.89 by 10.89 Å at 109° (1.12 nm²) that is 22.5 Å high.", "dft": "Plane-wave PAW DFT, with a cutoff of 570 eV (around which the plane waves fade out), a 3×3 mesh of k-points centred on Γ, Gaussian smearing of 0.2 eV and a dipole correction. Each gas is one molecule in a box, at the same cutoff. Structures were converged on r²SCAN+rVV10's own forces, to 0.03 eV/Å unless a doubt says otherwise, by our optimiser, in which a learned potential only chooses the next point. Each energy is then a single point with a search for lower electronic states, magnetic ones included. The values in rev-vdW-DF2 and RPBE are such single points on r²SCAN+rVV10's structures, and not those methods' own minima or saddles. RPBE has no dispersion term, so can put a state that dispersion binds, as it does a large adsorbed molecule, far too high.", "search": "Paths were searched with the potential PET-MAD (PET-MAD-S 1.6, learned from r²SCAN without spin), with D3(BJ) added. From 2 choices of reacting atoms it relaxed 112 poses with the bonds half made, tried to climb from 16 of them to saddles, and drove the bonds from 10 other starts, and found 14 paths, repeats included. One of the lowest paths was then tried in DFT. Each saddle has a negative curvature in DFT, and was followed down on both sides. A lower path, or another reaction altogether, may exist. Any barrier between the gas and the path's start wasn't searched for in DFT. Beside those counts, a second search from 40 new starts, with another learned potential, offered DFT no further path. The lowest product was sought from poses of the whole gas, and then by 402 relaxations in another learned potential, with the fragments set down at random sites or as in like cases' products. DFT relaxed 4 of the forms that those searches gave. The times that are listed leave out those searches' runs on the potentials.", "zero_point_terms": "They are harmonic, from the vibrations of 4 atoms at and around the reacting bonds, with all the others held.", "warnings": "The optimiser's points go through the program's interface for dynamics, which can warn of a trajectory's energy whenever the search jumps to an unrelated structure. A real change of electronic state at a given structure shows against its single point, and is then listed as a doubt."}, "known_errors": ["This sort of step hasn't been checked against measurements. Where 17 saddles from the same search were set against experiments, mostly for small molecules on silicon and metals, r²SCAN+rVV10's energy from the gas was off by 0.38 eV on average (70% of their mean size), and too low in 16. In a related check of 14 measured bonds of H, O, Cl and I atoms to metals, r²SCAN+rVV10 overbound by a mean 12% (28% in the four with a halogen), where RPBE erred by 5%.", "In a random 44 steps with a whole barrier, a harder search from another seed moved that by a mean 0.04 eV (3%), and lowered no highest saddle by over 0.05 eV, but in two it found only a barrier 0.3 or 0.5 eV (5 or 48%) higher. Of eight with a partial or stray path, it lowered one by 1.05 eV (75% of those barriers' mean). Of 11 with no barrier, it gave a saddle in one. ", "Energies are electronic ones, extrapolated to no smearing, with no zero-point, thermal or entropy terms and no spin–orbit coupling. They hold for this slab and coverage, and the slab's size wasn't varied for this case."], "reacting_bonds": {"mechanism_searched": "One H–F bond parts. The halves were drawn towards open atoms of the surface, but are free to end anywhere, or to part further.", "site_and_mechanism": "with F drawn to Mo and H to Mo", "bonds_to_break": ["F65–H66"], "pairs_that_the_search_drew_together": ["Mo49–F65", "Mo50–H66"]}, "outcome": "One saddle was found on the path.", "values": [{"quantity": "barrier", "definition": "The energy of the saddle less that of the path's start.", "eV": {"r²SCAN+rVV10": 0.12, "rev-vdW-DF2": 0.1, "RPBE": 0.16}, "agreement": "The slab's 2 methods with dispersion span 0.02 eV, or 17% of r²SCAN+rVV10's value.", "zero_point_term_to_add_eV": {"r²SCAN+rVV10": -0.13}}, {"quantity": "saddle's energy from the gas", "definition": "The energy of the saddle less that of the reactants apart. It's negative where the saddle lies below the gas's level.", "eV": {"r²SCAN+rVV10": -0.29, "rev-vdW-DF2": -0.21, "RPBE": 0.13}, "agreement": "The slab's 2 methods with dispersion agree on the sign, and span 0.08 eV, or 28% of r²SCAN+rVV10's value. RPBE, without dispersion, has the opposite sign to r²SCAN+rVV10.", "zero_point_term_to_add_eV": {"r²SCAN+rVV10": -0.11}}, {"quantity": "reverse barrier", "definition": "The energy of the saddle less that of the path's end.", "eV": {"r²SCAN+rVV10": 1.98, "rev-vdW-DF2": 1.76, "RPBE": 1.59}, "agreement": "The slab's 2 methods with dispersion span 0.22 eV, or 11% of r²SCAN+rVV10's value.", "zero_point_term_to_add_eV": {"r²SCAN+rVV10": -0.08}}, {"quantity": "adsorption energy", "definition": "The energy of the path's start less that of the reactants apart. It's negative where the gas binds, before it reacts. Only places near the reacting sites were searched.", "eV": {"r²SCAN+rVV10": -0.41, "rev-vdW-DF2": -0.31, "RPBE": -0.03}, "agreement": "The slab's 2 methods with dispersion agree on the sign, and span 0.10 eV, or 24% of r²SCAN+rVV10's value.", "zero_point_term_to_add_eV": {"r²SCAN+rVV10": 0.02}}, {"quantity": "reaction energy", "definition": "The energy of the path's end less that of the reactants apart. It's negative where the step releases energy. The product is the minimum in which this path ends, and may not be the lowest.", "eV": {"r²SCAN+rVV10": -2.27, "rev-vdW-DF2": -1.97, "RPBE": -1.47}, "agreement": "The slab's 2 methods with dispersion agree on the sign, and span 0.30 eV, or 13% of r²SCAN+rVV10's value. RPBE, without dispersion, has the same sign as r²SCAN+rVV10.", "zero_point_term_to_add_eV": {"r²SCAN+rVV10": -0.03}}], "rate_constants": {"about": "log₁₀ of rates in s⁻¹ over one saddle at one site, by harmonic transition-state theory. Each takes its method's energies, and r²SCAN+rVV10's quantum vibrations of the atoms that the zero-point terms cover, with those under 50 cm⁻¹ raised to that. The spread is that of the methods with dispersion. It isn't the whole error, since tunnelling, other paths, anharmonic motion and the other atoms' entropy are left out. None is given where a barrier is too low for the theory, or from a molecule that the method binds by under 3kT. They haven't been checked against measurements, and aren't rates of growth or etching.", "tables": [{"of": "Backwards from the path's end over the saddle.", "rates": [{"celsius": 25, "log10_per_second": {"r²SCAN+rVV10": -19.0, "rev-vdW-DF2": -15.3, "RPBE": -12.5}, "spread_in_decades": 3.7}, {"celsius": 250, "log10_per_second": {"r²SCAN+rVV10": -4.9, "rev-vdW-DF2": -2.8, "RPBE": -1.2}, "spread_in_decades": 2.1}, {"celsius": 600, "log10_per_second": {"r²SCAN+rVV10": 2.6, "rev-vdW-DF2": 3.9, "RPBE": 4.8}, "spread_in_decades": 1.3}]}]}, "notes": ["A separate search over sites and conformers found no product of this equation alone that lies more than 0.05 eV below this path's."], "states": {"about": "All of these are r²SCAN+rVV10's, unless a key names another method. An atom's number is its place in the cell, and a bonded neighbour is any atom within about 1.3 times the sum of the covalent radii, which at a saddle can be a mere contact. Energies count from the surface before the step, with any arriving gas far away. An imaginary wavenumber is from DFT's curvature along a direction that the optimiser's model gave, so its size is a lower limit. Stiff vibrations are the harmonic ones above 1300 cm⁻¹, of the atoms around the reacting bonds alone. Where a molecule has no bound empty level, its LUMO is a state of its box. A d band's centre is taken from 10 eV below the Fermi level to 5 eV above. The dipole is the whole cell's, and is positive where its positive end is on top.", "in_order": [{"state": "the surface before the step", "is": "a minimum", "bonded_neighbours_Å": {"Mo49": "10 Mo at 2.65 to 3.15", "Mo50": "10 Mo at 2.65 to 3.15"}, "bader_charges_e": {"Mo49": -0.07, "Mo50": -0.07}, "work_function_eV": 4.74, "d_band_centres_from_the_fermi_level_eV": {"Mo49": -0.34, "Mo50": -0.34}, "dipole_e_Å": 0.08}, {"state": "the arriving gas", "is": "a molecule of HF", "lengths_Å": {"F65–H66": 0.92}, "stiff_vibrations_per_cm": [4095], "bonded_neighbours_Å": {"F65": "H66 0.92", "H66": "F65 0.92"}, "bader_charges_e": {"F65": -0.72, "H66": 0.72}, "homo_lumo_gap_eV": {"r²SCAN+rVV10": 9.73}}, {"state": "the path's start", "is": "a minimum", "energy_eV": -0.41, "lengths_Å": {"F65–H66": 0.96, "Mo49–F65": 3.57, "Mo50–H66": 2.91}, "stiff_vibrations_per_cm": [3259], "bonded_neighbours_Å": {"Mo49": "10 Mo at 2.63 to 3.17", "Mo50": "10 Mo at 2.65 to 3.17", "F65": "H66 0.96, Mo61 2.40", "H66": "F65 0.96"}, "bader_charges_e": {"Mo49": -0.06, "Mo50": -0.13, "F65": -0.77, "H66": 0.66, "sum over the atoms from the gas": -0.11}, "work_function_eV": 4.72, "dipole_e_Å": 0.08, "other_bonds_since_the_reactants": "Mo61–F65 formed"}, {"state": "the saddle", "is": "a saddle", "energy_eV": -0.29, "lengths_Å": {"F65–H66": 1.16, "Mo49–F65": 3.42, "Mo50–H66": 2.35}, "imaginary_wavenumber_per_cm": 1004, "bonded_neighbours_Å": {"Mo49": "10 Mo at 2.63 to 3.16", "Mo50": "10 Mo at 2.66 to 3.17", "F65": "H66 1.16, Mo61 2.20", "H66": "F65 1.16, Mo61 2.12"}, "bader_charges_e": {"Mo49": -0.02, "Mo50": -0.03, "F65": -0.7, "H66": 0.22, "sum over the atoms from the gas": -0.49}, "work_function_eV": 4.9, "dipole_e_Å": -0.03, "other_bonds_since_the_reactants": "Mo61–F65 and Mo61–H66 formed"}, {"state": "the path's end", "is": "a minimum", "energy_eV": -2.27, "lengths_Å": {"F65–H66": 2.74, "Mo49–F65": 2.3, "Mo50–H66": 2.02}, "bonded_neighbours_Å": {"Mo49": "F65 2.30, 10 Mo at 2.62 to 3.15", "Mo50": "H66 2.02, 10 Mo at 2.65 to 3.18", "F65": "Mo61 2.14, Mo64 2.27, Mo49 2.30", "H66": "Mo62 1.91, Mo50 2.02, Mo61 2.06"}, "bader_charges_e": {"Mo49": 0.14, "Mo50": 0.09, "F65": -0.75, "H66": -0.48, "sum over the atoms from the gas": -1.23}, "work_function_eV": 4.75, "dipole_e_Å": 0.06, "other_bonds_since_the_reactants": "Mo61–F65, Mo61–H66, Mo62–H66 and Mo64–F65 formed"}]}, "structures": {"about": "Positions in Å of the reacting groups and the atoms that hold them, with the vacuum along +z. The minima and saddles are r²SCAN+rVV10's. The slab is periodic in its plane, so two bonded atoms may be printed a cell apart.", "the path's start": "Mo49 3.65 5.14 12.58; Mo50 2.73 7.72 12.59; Mo61 0.91 5.13 12.64; Mo62 0.00 7.72 12.58; Mo64 1.82 2.56 12.57; F65 1.06 5.40 15.02; H66 1.55 6.18 14.76", "the saddle": "Mo49 3.66 5.13 12.58; Mo50 2.72 7.73 12.60; Mo61 0.92 5.12 12.66; Mo62 0.02 7.73 12.58; Mo64 1.81 2.57 12.57; F65 1.11 5.64 14.79; H66 1.39 6.56 14.14", "the path's end": "Mo49 3.71 5.09 12.62; Mo50 2.74 7.71 12.59; Mo61 0.84 5.16 12.63; Mo62 0.00 7.70 12.60; Mo64 1.85 2.55 12.62; F65 2.13 4.27 14.09; H66 1.29 6.85 13.71"}, "run_times": ["search for the step's paths with the learned potential PET-MAD and D3(BJ) (66 atoms): 778 s on 16 vCPUs (AMD EPYC).", "starts for a second search with the learned potential PET-MAD and D3(BJ) (66 atoms): 212 s on 8 vCPUs (AMD EPYC).", "searches for saddles and their ends with a learned potential, and not DFT (66 atoms): 14 s on one shared H100.", "r²SCAN+rVV10 relaxation, with the learned potential PET-MAD choosing the steps, 7 runs (64 to 66 atoms): 165 to 332 s each on 16 vCPUs (AMD EPYC, AMD EPYC 9755, Intel Xeon 6975P-C).", "r²SCAN+rVV10 single point, with a search for lower electronic states, 10 runs (64 to 66 atoms): 696 to 1,038 s each on 16 vCPUs (AMD EPYC, AMD EPYC 9755, Intel Xeon 6975P-C).", "r²SCAN+rVV10 relaxation of a molecule in the DFT code, with the learned potential PET-MAD choosing the steps (2 atoms): 11 s on 8 vCPUs (AMD EPYC).", "r²SCAN+rVV10 single point of a molecule in the DFT code, with a search for lower electronic states (2 atoms): 17 s on 8 vCPUs (AMD EPYC).", "r²SCAN+rVV10 search for saddles and their ends in the DFT code, with the learned potential PET-MAD choosing the steps (66 atoms): 1,175 s on 16 vCPUs (AMD EPYC).", "rev-vdW-DF2 single point of a molecule in the DFT code, with a search for lower electronic states (2 atoms): 9 s on 8 vCPUs (AMD EPYC).", "RPBE single point of a molecule in the DFT code, with a search for lower electronic states (2 atoms): 6 s on 8 vCPUs (AMD EPYC).", "rev-vdW-DF2 single point, with a search for lower electronic states (64 atoms): 377 s on 16 vCPUs (AMD EPYC).", "RPBE single point, with a search for lower electronic states (64 atoms): 401 s on 16 vCPUs (AMD EPYC).", "rev-vdW-DF2 single points on 3 structures in the DFT code, with a search for lower electronic states (66 atoms): 1,131 s on 16 vCPUs (Intel Xeon).", "RPBE single points on 3 structures in the DFT code, with a search for lower electronic states (66 atoms): 1,033 s on 16 vCPUs (AMD EPYC).", "r²SCAN+rVV10 force constants by finite differences in the DFT code, 4 runs (64 to 66 atoms): 445 to 1,053 s each on 16 vCPUs (AMD EPYC).", "r²SCAN+rVV10 force constants by finite differences in the DFT code (2 atoms): 25 s on 8 vCPUs (AMD EPYC)."]}